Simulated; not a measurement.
{"formula": "Rb2Os3O5Cl7", "space_group": "C2/c", "property": "vacancy", "of": {"defect": "Rb vacancy", "charge": 0}, "method": {"name": "r²SCAN supercell, relaxed in a fixed cell", "program": "dft", "known_error": "In 25 pure metals the vacancy's energy was 0.3 eV from the measured one on average and up to 1.1 eV off; no alloy or metallic compound was checked, and of magnetic compounds only two oxides, whose O vacancies were 0.3 and 0.9 eV too high."}, "notes": ["The values leave out spin–orbit coupling.", "The remaining notes are on the crystal's structure and ground state.", "Without a U, r²SCAN can turn an insulating oxide or halide with moments into a metal.", "r²SCAN can give a metal moments that are too large, or that the real one lacks, and can choose the wrong order."], "caution": "Some of these results are doubtful; see the notes after them.", "structure": {"cell": {"a": 16.961, "b": 8.518, "c": 10.511, "beta": 108.23}, "sites": [["Rb", "8f", 0.2153, 0.0438, 0.359], ["Os", "4e", 0, 0.443, 0.25], ["Os", "8f", 0.0014, 0.2108, 0.9578], ["O", "4a", 0, 0, 0], ["O", "8f", 0.0004, 0.2933, 0.1204], ["O", "8f", 0.0004, 0.4025, 0.8765], ["Cl", "4e", 0, 0.9171, 0.25], ["Cl", "8f", 0.1459, 0.2019, 0.6175], ["Cl", "8f", 0.1485, 0.2116, 0.0314], ["Cl", "8f", 0.1482, 0.4393, 0.3237]], "relaxed_in": "r²SCAN", "starting_structure": "a guess, made by putting other elements into another crystal's structure, and relaxing or resizing it with learned potentials"}, "values": {"formation_energy_with_its_atom_put_in_its_element_eV": null, "element_as": null, "change_of_net_moment_muB": null}, "ground_state": {"method": "r²SCAN", "program": "dft", "energy_above_hull_meV_per_atom": 0, "magnetic_order": "antiferromagnetic"}, "notes_on_the_results": {"notes": ["Those differ slightly, which adds to the error of any difference between the runs, and can by itself fail a check.", "Its energy isn't settled. It changes the moments of atoms over 5.1 Å away by up to 0.3 μB, so the supercell has left the crystal's magnetic state. In a supercell of 102 atoms that repeats every 12.0 Å, the calculation gave 4.41 eV for the vacancy, against bcc Rb (space group Im-3m). The cell's net moment changed by 1.25 μB. A lone vacancy's energy in this crystal may be very different, so nothing here counts as a value. A learned potential (PET-OMat) gave DFT its first guess.", "The remaining notes are on the crystal's structure and ground state.", "Spin–orbit coupling takes the ground state's density of states at the Fermi level from 0.10 to 0.00 per eV per atom."]}, "run_times": {"this_property": ["The learned potential PET-OMat, relaxations of a supercell with a vacancy (101 atoms, 1 defect position): 2.7 min on 16 vCPUs (AMD EPYC).", "r²SCAN relaxation in a fixed cell (101 atoms, 8 k-points, spin-polarised, 7 steps): 3.2 h on 16 vCPUs (Intel Xeon).", "r²SCAN single point, 6 runs (spin-polarised): from 42 s (34 atoms, 81 k-points) to 9.2 min (101 atoms, 3×3×3 k-mesh) on 16 vCPUs, summing to 20 min.", "r²SCAN relaxation in a fixed cell, 2 runs (8 k-points, spin-polarised): 5.3 min (101 atoms, 7 steps) and 7.4 min (102 atoms, 6 steps) on 16 vCPUs (Intel Xeon).", "Together these used 61 vCPU-hours.", "Its runs, timed or not, include those on the perfect crystal, but not any shared ones behind its element's energy."]}}